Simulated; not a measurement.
{"formula": "SrGa2O4", "space_group": "P2_1/c", "property": "point defect", "of": {"defect": "F on O's site", "site": ["O", "4e", 0.2261, 0.7495, 0.2926]}, "method": {"name": "HSE06 supercell at one k-point, with the atoms held where r²SCAN left them after a search in PBEsol, and corrected for its size", "program": "VASP 6.6.1, with our DFT code for the band gap and the permittivities, and pydefect 0.10.1 for the correction", "known_error": "Twenty donors' levels were 0.13 eV from measured ones on average, but the eight deeper than 0.1 eV were 0.3 off and the worst 1.2."}, "notes": ["Only the nearest neighbours are listed, so longer bonds may be left out.", "The remaining notes are on the crystal's structure and ground state.", "The gap in r²SCAN is typically 20 to 30% too narrow, by our tests."], "caution": "Some of these results are doubtful; see the notes after them.", "structure": {"cell": {"a": 8.387, "b": 8.99, "c": 10.687, "beta": 93.98}, "sites": [["Sr", "4e", 0.0041, 0.2119, 0.3692], ["Sr", "4e", 0.4639, 0.7374, 0.151], ["Ga", "4e", 0.1777, 0.0559, 0.1402], ["Ga", "4e", 0.2201, 0.5645, 0.3697], ["Ga", "4e", 0.2945, 0.1078, 0.6206], ["Ga", "4e", 0.3043, 0.5948, 0.8901], ["O", "4e", 0.0212, 0.0114, 0.8203], ["O", "4e", 0.1524, 0.2439, 0.076], ["O", "4e", 0.2173, 0.5647, 0.0419], ["O", "4e", 0.2261, 0.7495, 0.2926], ["O", "4e", 0.2594, 0.5859, 0.5395], ["O", "4e", 0.2829, 0.0792, 0.2983], ["O", "4e", 0.3516, 0.0585, 0.7859], ["O", "4e", 0.4903, 0.161, 0.5669]], "relaxed_in": "r²SCAN", "starting_structure": "a calculated one from the Materials Project"}, "values": {"host_band_gap_eV": 4.93, "stable_charges": null, "transition_levels": [{"charges": "+1/-1", "above_valence_band_eV": null, "below_conduction_band_eV": null}]}, "ground_state": {"method": "r²SCAN", "program": "our DFT code", "energy_above_hull_meV_per_atom": 0, "magnetic_order": "none"}, "notes_on_the_results": {"notes": ["Charges from +1 to −1 were calculated, in a supercell of 112 atoms whose images lie 12.3 Å apart. There, at one mean-value k-point, away from Γ, VASP relaxed 13 defect structures with PBEsol, and then, with r²SCAN, the best at each charge that the defect held. A relaxation stops, often at its first step in the second functional, once it is predicted to gain under 4 meV more in the first or 8 meV in the second, and that gain is counted. One that runs out of steps may have up to 50 meV left. The size correction (after Kumagai and Oba) uses a static permittivity of 8.4 to 11.0 by axis. Of three sites it is on the one that is lowest at a charge of +1, by 0.25 and 0.28 eV in PBEsol. Its other charges were started only there, and on another site its levels may differ. Of the eight sites that O has, only three were calculated.", "VASP then ran HSE06 on three of the defect's structures and on the perfect cell, with the atoms held. Those are the states that were stable in r²SCAN or might become so, and the hybrid hasn't tested any other charge. The valence-band top is the perfect cell's highest level, moved by r²SCAN's step from its k-point to the true top, and the gap of 4.9 eV is HSE06's by our DFT code.", "As the Fermi level rises through the gap, the defect's charge seems to go from +1 to −1. (+1/−1) isn't settled: at a charge of 0, the study in r²SCAN, with self-interaction taken out, traps its electron, and the hybrid binds it less than that study does, and by under 0.6 eV if at all, on a structure from that study. Whatever that state's energy, the charges +1 and −1 cross 4.58 eV above the valence-band top and 0.36 eV below the conduction-band bottom, so the donor level is at least that deep. The charge of −1 may not be stable at all, since the state at a charge of 0 may lie lower.", "Counting from the valence-band top, the study from r²SCAN's energies, in the same gap, has (+1/−1) at 4.45 eV.", "At a charge of +1, it has 2 Ga at 1.97 to 2.16 Å and 2 Sr at 2.66 to 2.70 Å, where O had 2 Ga at 1.85 Å and 2 Sr at 2.52 to 2.59 Å. At a charge of −1, it has 2 Ga at 2.21 to 2.28 Å, 2 Sr at 2.35 Å and 3 O at 2.51 to 2.66 Å, where O had 2 Ga at 1.85 Å and 2 Sr at 2.52 to 2.59 Å (of which 1 Ga is now 2.76 Å away), and lies 1.2 Å off the site, and one O atom has moved 0.7 Å away from the defect's site.", "These further numbers aren't settled. A state at a charge of 0 isn't counted, since a carrier is bound less than in r²SCAN with its self-interaction taken out. If it is counted, then by HSE06's own states, at +1, 0 and −1, (+1/0) lies 0.30 eV inside the conduction band.", "HSE06 often makes so wide a gap too narrow, by a few tenths of an eV or, in the widest, by over 2 eV, so levels may lie further from one edge or both than is given, and one just inside the true gap may be missed."]}, "run_times": {"this_property": ["Our DFT code, r²SCAN single point (56 atoms, 12 k-points): 14 s on 16 vCPUs (AMD EPYC).", "Our DFT code, HSE06 single point (56 atoms, 8 k-points): 3.0 min on 32 vCPUs (AMD EPYC).", "Our DFT code, r²SCAN single point with band energies (56 atoms, 30 k-points, bands at 4 k-points): 21 s on 16 vCPUs (AMD EPYC).", "Our DFT code, r²SCAN DFPT Γ-point phonons, permittivity and Born charges with their ground state (56 atoms, 12 k-points, further k-points of its own for the field's response): 7.0 min on 16 vCPUs (AMD EPYC).", "pydefect, finite-size charge corrections, 20 runs: 2 to 5 s each on 4 vCPUs, summing to 53 s.", "Its runs, timed or not, include those on the perfect crystal, and the semilocal search for the defect's structures."]}}